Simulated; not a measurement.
{"formula": "ErFeO3", "space_group": "Pnma", "property": "the electronic and static permittivities, Born charges and optical vibrations at Γ", "method": {"name": "the dielectric response, starting from the crystal as relaxed in PBE", "program": "our DFT code", "run_in": "PBE", "as_run": ["Our DFT code calculated the response to a field and the vibrations at Γ by perturbation theory in PBE, for the relaxed crystal, in its magnetic order."], "by_quantity": ["birefringence: PBE, of the electrons alone, at long wavelengths; in size", "refractive index: PBE, of the electrons alone, at long wavelengths"], "in_general": "Perturbation theory gives the electronic permittivity and, except in most magnets, the Born charges. Where it can't take the ground state's functional, another stands in. Harmonic vibrations give the ions' part. Against measurements, r²SCAN's electronic permittivity was typically 5% off (HSE06's 2%), at worst 31% high or 66% low, and the top frequency 3%. Across 120 crystals, r²SCAN's static permittivity was typically 4% off below 20, and 21% above. Our DFT code gives the electrons' response and force constants. A repeat uses VASP. Our own scripts take slopes where runs give only forces or Berry phases, impose symmetry and sum rules, find the modes, and apply Gonze and Lee's formulas.", "caveats": ["In our tests r²SCAN's ε∞ was 7% above measurement in GaAs, but 29% in Cu₂O, whose band edge has d states.", "Our PAW files hold the 4f electrons of Er in the core, as those of a trivalent ion, so its 4f moments and levels are left out unless a method treats that shell by name."]}, "notes": ["Our DFT code calculated the response to a field and the vibrations at Γ by perturbation theory in PBE, for the relaxed crystal, in its magnetic order."], "caution": "Some of these results are doubtful; see the notes after them.", "structure": {"cell": {"a": 5.629, "b": 7.614, "c": 5.239}, "sites": [["Er", "4c", 0.0747, 0.25, 0.4776], ["Fe", "4a", 0, 0, 0], ["O", "4c", 0.456, 0.25, 0.6199], ["O", "8d", 0.1924, 0.5609, 0.6915]], "relaxed_in": "PBE", "starting_structure": "a measured one from the Crystallography Open Database"}, "values": {"electronic_permittivity": 11.9, "static_permittivity": 53.2, "refractive_index": 3.45, "birefringence": 0.233, "lowest_optical_vibration_at_Γ_in_cm⁻¹": 60, "highest_vibration_at_Γ_without_the_longitudinal_shift_in_cm⁻¹": 546, "highest_vibration_at_Γ_with_the_longitudinal_shift_in_cm⁻¹": 553}, "notes_on_the_results": {"notes": ["Electronic permittivity ε∞, with the ions held: 12.72 along a, 11.88 along b and 11.11 along c, with a mean of 11.90. Well below the gap and above the vibrations, the mean gives a refractive index of 3.450, and the birefringence is 0.233. In PBE, whose gaps are usually too narrow, the least direct gap is only 0.56 eV, so the index and the figures that follow from it may be too large. In our tests r²SCAN's ε∞ was 7% above measurement in GaAs, but 29% in Cu₂O, whose band edge has d states.", "Born charges in e, as means over directions: Er +3.85 (principal values +3.57, +3.69 and +4.27), Fe +5.05, O1 −2.97 (principal values −3.84, −2.96 and −2.12), O2 −2.96 (principal values −4.01, −2.55 and −2.33).", "Static permittivity, with the ions free and the cell held: 53.3 along a, 60.3 along b and 45.8 along c, with a mean of 53.2. Of the 41.2 that the ions add to the mean, 7.38 comes from the vibration at 128 cm⁻¹ (kinetic energy 62% O, 26% Er and 12% Fe), 6.35 from that at 195 cm⁻¹ (62% Fe and 33% O) and 6.25 from that at 205 cm⁻¹ (67% O, 21% Fe and 13% Er). The lowest vibration that adds 0.1 or more is at 92 cm⁻¹ (75% Er and 23% Fe), and adds 0.48. The polar vibrations' mean frequency, weighted by what each adds and taken over inverse squares, is 178 cm⁻¹.", "Optical vibrations at Γ, without the longitudinal shift, run from 60 to 546 cm⁻¹, and number 57. The lowest one's kinetic energy is 76% Er and 15% O, and the highest one's 100% O. With the field that a long polar wave brings, the highest frequency in any direction is 553 cm⁻¹, and that vibration's kinetic energy is 89% O."], "on_the_method": {"caveats": ["In PBE, whose gaps are usually too narrow, the least direct gap is only 0.56 eV, so the index and the figures that follow from it may be too large."]}}, "run_times": {"this_calculation": ["Our DFT code, PBE DFPT Γ-point phonons, permittivity and Born charges with their ground state (20 atoms, 180 k-points, 960-point k-mesh for the field's response in a reduced basis, spin-polarised): 43 min on 16 vCPUs (AMD EPYC)."]}}